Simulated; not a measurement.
{"formula": "BaPt2Si2", "space_group": "Fddd", "property": "Bader charges", "method": {"name": "r²SCAN, with Bader's analysis of the density", "program": "our DFT code", "known_error": "In our tests on over 100 crystals, our DFT code's and VASP's mean charges of an element differed by 0.01 e in the median, and by about 0.3 e at most, in perchlorates, where our DFT code's match a calculation with all the electrons."}, "notes": ["A Bader charge is not an oxidation state: in a salt it's usually smaller, and in an alloy it also counts how the atoms share the space.", "Our own script averages the atoms' charges, and gives any maximum of the density on a bond between two like atoms of a non-metal or metalloid to those atoms.", "Electrons between the atoms, as in an electride, count as an atom's unless the density has a maximum there.", "The values leave out spin–orbit coupling."], "caution": "The crystal's structure or ground state is in some doubt; see the notes after the results.", "values": {"mean_charges_e": {"Ba": 1.34, "Pt": -1.74, "Si": 1.07}, "mean_basin_volumes_Å3": {"Ba": 26.7, "Pt": 27.8, "Si": 13.6}}, "structure": {"origin_choice": 2, "cell": {"a": 6.933, "b": 11.048, "c": 11.443}, "sites": [["Ba", "8a", 0.125, 0.125, 0.125], ["Pt", "16f", 0.125, 0.4909, 0.125], ["Si", "16g", 0.125, 0.125, 0.4557]], "relaxed_in": "r²SCAN", "starting_structure": "a calculated one from the Open Quantum Materials Database"}, "ground_state": {"method": "r²SCAN", "program": "our DFT code", "energy_above_hull_meV_per_atom": 81, "magnetic_order": "none"}, "notes_on_the_results": {"notes": ["The remaining notes are on the crystal's structure and ground state.", "The crystal lies 81 meV per atom above another structure of this formula, one built by analogy with a form of BaRu₂Ge₂, in space group C2/c."]}, "run_times": {"this_property": ["Our DFT code, r²SCAN single point with Bader charges (10 atoms, 8×8×8 k-mesh): 14 s on 16 vCPUs (AMD EPYC)."]}}